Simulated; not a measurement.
{"formula": "Sb3AsSe6", "space_group": "P2_1/m", "property": "point defect", "of": {"defect": "Sb vacancy", "site": ["Sb", "2e", 0.4304, 0.25, 0.8607]}, "method": {"name": "HSE06 supercell at one k-point, with the atoms held where r²SCAN+rVV10 left them after a search in PBEsol, and corrected for its size", "program": "VASP 6.6.1, with our DFT code for the band gap and the permittivities, and pydefect 0.10.1 for the correction", "known_error": "This sort of defect wasn't checked systematically, but donors' levels deeper than 0.1 eV were 0.3 eV from measured ones on average, and anion vacancies' 0.5 eV."}, "notes": ["At the higher charges, the vacancy's holes can bond the anions around it in many ways. So further starting structures brought those anions together, or moved one towards the empty site. The most promising new structures, if any, were also relaxed in r²SCAN+rVV10, and count where it finds them clearly lower. A still lower one isn't ruled out.", "Only the nearest neighbours are listed, so longer bonds may be left out."], "caution": "Some of these results are doubtful; see the notes after them.", "structure": {"cell": {"a": 11.885, "b": 3.915, "c": 12.497, "beta": 106.19}, "sites": [["Sb", "2e", 0.0604, 0.25, 0.3418], ["Sb", "2e", 0.4304, 0.25, 0.8607], ["Sb", "2e", 0.645, 0.25, 0.5652], ["As", "2e", 0.8254, 0.25, 0.0534], ["Se", "2e", 0.0347, 0.25, 0.8815], ["Se", "2e", 0.2438, 0.25, 0.2669], ["Se", "2e", 0.3849, 0.25, 0.0552], ["Se", "2e", 0.4249, 0.25, 0.604], ["Se", "2e", 0.7478, 0.25, 0.2128], ["Se", "2e", 0.8666, 0.25, 0.5075]], "relaxed_in": "r²SCAN+rVV10", "starting_structure": "a calculated one from the Alexandria database"}, "values": {"host_band_gap_eV": 0.39, "stable_charges": [1, -3], "further_charges_may_be_stable": true, "transition_levels": [{"charges": "+1/-3", "above_valence_band_eV": 0.08, "below_conduction_band_eV": 0.31}]}, "ground_state": {"method": "r²SCAN+rVV10", "program": "our DFT code", "energy_above_hull_meV_per_atom": 44, "magnetic_order": "none"}, "notes_on_the_results": {"notes": ["Charges from +1 to −3 were calculated, in a supercell of 60 atoms whose images lie 11.7 Å apart. There, at one mean-value k-point, away from Γ, VASP relaxed 36 defect structures with PBEsol, and then, with r²SCAN+rVV10, the best at each charge that the defect held. A relaxation stops, often at its first step in the second functional, once it is predicted to gain under 4 meV more in the first or 8 meV in the second, and that gain is counted. One that runs out of steps may have up to 50 meV left. The size correction (after Kumagai and Oba) uses a static permittivity taken as 22 to 86 by axis. In our DFT code's perturbation theory with r²SCAN a polar vibration is too near zero in frequency to fix the permittivity, and that vibration is taken as real and very soft. That functional gives this crystal a direct gap of only 0.32 eV, so the permittivity is a rough one, from a coarse k-mesh that avoids the points of high symmetry. Of three sites it is on the one that is lowest at a charge of −3, by 0.41 and 1.01 eV in PBEsol. Its other charges were started only there, and on another site its levels may differ.", "VASP then ran HSE06 on four of the defect's structures and on the perfect cell, with the atoms held. Those are the states that were stable in r²SCAN or might become so, and the hybrid hasn't tested any other charge. The valence-band top is the perfect cell's highest level, moved by r²SCAN's step from its k-point to the true top, and the gap of 0.4 eV is HSE06's by our DFT code. These values leave out spin–orbit coupling, which narrows the ground state's gap by 0.02 eV.", "As the Fermi level rises through the gap, the defect's charge goes from +1 to −3. (+1/−3) lies 0.08 eV above the valence-band top and 0.31 eV below the conduction-band bottom. It takes more than one electron at once (negative U), and there the charge 0 lies 0.20 eV higher by a hydrogen-like estimate, −1 lies 0.12 eV higher by a hydrogen-like estimate and −2 lies 0.05 eV higher by a hydrogen-like estimate.", "Counting from the valence-band top, the study from r²SCAN+rVV10's energies, in the same gap, has (0/−1) shallow, under 0.01 eV from the valence-band top by a hydrogen-like model; (−1/−2) shallow, about 0.013 eV from the valence-band top by a hydrogen-like model; (−2/−3) shallow, about 0.028 eV from the valence-band top by a hydrogen-like model.", "At a charge of −3, its 6 nearest Se (at first 2.63 to 3.19 Å away) move by up to 0.2 Å outwards and 0.2 Å inwards. At a charge of +1, one Se atom nearby moves 2.3 Å, into the empty site, and then has 2 Se at 2.38 to 2.44 Å.", "In HSE06 some of the charge is in a band at a charge of −2, so that state is left out.", "A charge of 0, −1 or −2 came out stable in r²SCAN, and here its energy is only an estimate, so the level that skips it may be false.", "The level (+1/−3) lies so near the valence-band top that the charge +1 may not be stable.", "The remaining notes are on the crystal's structure and ground state.", "The ground state's band edges weren't searched for again with spin–orbit coupling, so its gap with that may be too wide.", "In r²SCAN+rVV10, a gap as narrow as this crystal's is often half the real one, or less."]}, "run_times": {"this_property": ["Our DFT code, r²SCAN single point (20 atoms, 18 k-points): 20 s on 4 vCPUs (AMD EPYC).", "Our DFT code, r²SCAN single point (20 atoms, 72 k-points): 14 s on 16 vCPUs (AMD EPYC).", "Our DFT code, r²SCAN single point with band energies, 3 runs (20 atoms, 48 k-points): from 15 s (bands at 15 k-points) to 36 s (bands at 101 k-points) on 16 vCPUs (AMD EPYC), summing to 71 s.", "Our DFT code, r²SCAN single point with band energies (20 atoms, 32 k-points, bands at 4 k-points): 28 s on 4 vCPUs (AMD EPYC).", "Our DFT code, HSE06 single point with band energies, 3 runs (20 atoms, 36 k-points): from 62 min (bands at 2 k-points) to 2.8 h (bands at 10 k-points) on 32 vCPUs (AMD EPYC), summing to 6.3 h.", "Our DFT code, r²SCAN DFPT permittivity and Born charges with their ground state (20 atoms, 18 k-points): 9.6 min on 16 vCPUs (AMD EPYC).", "Our DFT code, r²SCAN DFPT Γ-point phonons with their ground state (20 atoms, 18 k-points): 53 min on 16 vCPUs (AMD EPYC).", "pydefect, finite-size charge corrections, 43 runs: 2 to 5 s each on 4 vCPUs (AMD EPYC), summing to 2.0 min.", "Its runs, timed or not, include those on the perfect crystal, and the semilocal search for the defect's structures."]}}